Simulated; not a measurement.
{"formula": "Cs3HoNb2O8", "space_group": "P-3m1", "property": "effective masses", "method": {"name": "r²SCAN without spin–orbit coupling or phonons, as the bare bands' conductivity masses, averaged over each edge's carriers at 300 K", "program": "Our DFT code and BoltzTraP2 26.3.1"}, "notes": ["A carrier's mass is the harmonic mean over directions.", "The distance to the next band is the least at one k-point, among the states within 0.1 eV of the edge.", "Real 4f levels, which are left out, can lie within the gap, and then take the place of a band edge.", "The remaining notes are on the crystal's structure and ground state.", "Ho is calculated as trivalent, with its 4f electrons held in the core, so their moment and levels are left out. Its PAW file is pslibrary's, regenerated with an added f projector that was set by agreement with VASP.", "The gap in r²SCAN is usually too narrow, but the 4f levels that are left out, above all Pr's and Tb's, can really lie inside a wide gap, and make the real one narrower still."], "caution": "Some of these results are doubtful; see the notes after them.", "values": {"electron_mass_mₑ": 1.1, "electron_masses_by_direction_mₑ": {"in the ab plane": 0.82, "along c": 2.5}, "electron_density_of_states_mass_mₑ": 1.8, "effective_density_of_conduction_states_at_300_K_per_cm3": 5.9e+19, "conduction_bottom_at": "Γ", "distance_to_the_next_conduction_band_eV": 0.0, "hole_mass_mₑ": 4.4, "hole_masses_by_direction_mₑ": {"in the ab plane": 4.9, "along c": 3.7}, "hole_density_of_states_mass_mₑ": 12, "effective_density_of_valence_states_at_300_K_per_cm3": 1e+21, "valence_top_at": "M", "distance_to_the_next_valence_band_eV": 0.0}, "structure": {"cell": {"a": 6.285, "c": 8.364}, "sites": [["Cs", "1a", 0, 0, 0], ["Cs", "2d", "1/3", "2/3", 0.2816], ["Ho", "1b", 0, 0, 0.5], ["Nb", "2d", "1/3", "2/3", 0.7264], ["O", "2d", "1/3", "2/3", 0.9409], ["O", "6i", 0.1701, 0.8299, 0.6553]], "relaxed_in": "r²SCAN", "starting_structure": "a calculated one from the Alexandria database"}, "ground_state": {"method": "r²SCAN", "program": "our DFT code", "energy_above_hull_meV_per_atom": 4, "magnetic_order_without_4f_moments": "none"}, "notes_on_the_results": {"notes": ["Two bands meet at the conduction bottom, to within 5 meV."], "on_the_method": {"known_error": "We have no test on bands as narrow as its holes', whose masses depend strongly on the functional, and whose real carriers often hop as small polarons."}}, "run_times": {"this_property": ["Our DFT code, r²SCAN single point with band energies, 2 runs (14 atoms, 36 k-points): 8 s (bands at 1 k-point) and 18 s (bands at 31 k-points) on 4 vCPUs (Intel Xeon).", "Our DFT code, r²SCAN single point with band energies, 4 runs (14 atoms, 36 k-points): from 18 s (bands at 203 k-points) to 25 s (bands at 320 k-points) on 16 vCPUs (Intel Xeon), summing to 85 s.", "BoltzTraP2, band interpolation and Boltzmann transport (14 atoms, 9 bands, 398 irreducible k-points): 6 s on 4 vCPUs (Intel Xeon).", "Together these used 25 vCPU-minutes."]}}